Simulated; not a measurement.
{"formula": "Ba6PtAu2Zn", "space_group": "R3", "property": "Bader charges", "method": {"name": "r²SCAN, with Bader's analysis of the density", "program": "our DFT code", "known_error": "In our tests on over 100 crystals, our DFT code's and VASP's mean charges of an element differed by 0.01 e in the median, and by about 0.3 e at most, in perchlorates, where our DFT code's match a calculation with all the electrons."}, "notes": ["A Bader charge is not an oxidation state: in a salt it's usually smaller, and in an alloy it also counts how the atoms share the space.", "Our own script averages the atoms' charges, and gives any maximum of the density on a bond between two like atoms of a non-metal or metalloid to those atoms.", "Electrons between the atoms, as in an electride, count as an atom's unless the density has a maximum there.", "The values leave out spin–orbit coupling."], "structure": {"cell": {"a": 8.17, "c": 22.769}, "sites": [["Ba", "9b", 0.004, 0.3239, 0], ["Ba", "9b", 0.0109, 0.6972, 0.8396], ["Pt", "3a", 0, 0, 0.9237], ["Au", "3a", 0, 0, 0.2531], ["Au", "3a", 0, 0, 0.7445], ["Zn", "3a", 0, 0, 0.4246]], "relaxed_in": "r²SCAN", "starting_structure": "a calculated one from the Alexandria database"}, "values": {"mean_charges_e": {"Ba": 1.04, "Pt": -1.85, "Au": -1.52, "Zn": -1.37}, "mean_basin_volumes_Å3": {"Ba": 39.7, "Pt": 47.0, "Au": 49.5, "Zn": 54.5}}, "ground_state": {"method": "r²SCAN", "program": "our DFT code", "energy_above_hull_meV_per_atom": 53, "magnetic_order": "none"}, "run_times": {"this_property": ["Our DFT code, r²SCAN single point with Bader charges (10 atoms, 6×6×6 k-mesh): 16 s on 16 vCPUs (Intel Xeon)."]}}